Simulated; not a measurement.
{"formula": "Sr4MgZn", "space_group": "P4/mmm", "property": "electric field gradients and quadrupole couplings", "method": {"name": "r²SCAN", "program": "dft", "known_error": "In our tests on 74 crystals, 83 quadrupole couplings of various elements lay typically 10% from the measured ones, and within 25% four times in five, though small ones can be far off."}, "notes": ["The gradients are for atoms at rest. Vzz is the tensor's principal value of largest size. A coupling is the size of eQVzz/h, for the isotope's tabulated quadrupole moment Q (Stone, IAEA, INDC(NDS)-0833, 2021). A site's number counts its element's sites in the structure's order."], "caution": "Some of these results are doubtful; see the notes after them.", "values": {"sites": {"Sr1": {"Vzz_1e21_V_per_m2": 0.96, "asymmetry": 0.0, "isotope": "87Sr", "quadrupole_coupling_size_MHz": 7.06, "highest_NQR_line_MHz": 1.18}, "Sr2": {"Vzz_1e21_V_per_m2": -0.91, "asymmetry": 0.0, "isotope": "87Sr", "quadrupole_coupling_size_MHz": 6.73, "highest_NQR_line_MHz": 1.12}, "Mg": {"Vzz_1e21_V_per_m2": 0.11, "asymmetry": 0.0, "isotope": "25Mg", "quadrupole_coupling_size_MHz": 0.532, "highest_NQR_line_MHz": 0.16}, "Zn": {"Vzz_1e21_V_per_m2": 0.44, "asymmetry": 0.0, "Vzz_axis": "along c", "isotope": "67Zn", "quadrupole_coupling_size_MHz": 1.31, "highest_NQR_line_MHz": 0.393}}}, "structure": {"cell": {"a": 4.055, "c": 14.702}, "sites": [["Sr", "2g", 0, 0, 0.3745], ["Sr", "2h", 0.5, 0.5, 0.1475], ["Mg", "1a", 0, 0, 0], ["Zn", "1d", 0.5, 0.5, 0.5]], "relaxed_in": "r²SCAN", "starting_structure": "a calculated one from the Open Quantum Materials Database"}, "ground_state": {"method": "r²SCAN", "program": "dft", "energy_above_hull_meV_per_atom": 25, "magnetic_order": "none"}, "notes_on_the_results": {"notes": ["At Zn, a coarser mesh of k-points changes the gradient by 13%.", "At Sr1, Sr2 and Mg, a coarser mesh of k-points may change the gradient by up to a quarter, or by 0.04 × 10²¹ V/m² where it is small."]}, "run_times": {"this_property": ["r²SCAN single point with electric field gradients (6 atoms, 1,568 k-points): 9 s on 16 vCPUs (AMD EPYC).", "r²SCAN single point with electric field gradients (6 atoms, 726 k-points): 15 s on 4 vCPUs (AMD EPYC).", "Together these used 3.4 vCPU-minutes."]}}